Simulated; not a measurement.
{"what": "Decomposition of AlHF2 in the gas", "formula": "AlHF2", "about": "The first step by which one uncharged molecule falls into two, in the gas, which competes with atomic layer deposition. Routes of several steps, chains of radicals, reactions between molecules and those on surfaces weren't searched, and any of them can be far faster. The molecule is a precursor, a co-reactant or a possible by-product of a cycle that deposits a conductor, and may never have been made. Formulas show which atoms are joined, and no multiple bonds.", "method": {"program": "The DFT code, in Gaussian basis sets, with all electrons and scalar relativity (X2C), but for the values that are marked as in plane waves.", "search": "The learned potential OrbMol-v2 searched each species' shapes, conformers and spins. It also ranked the breaking of every bond outside a ring, and the usual eliminations, in which an atom or group moves through a ring of up to six to another that then leaves. It sought the saddles of up to six with low products. DFT followed the loss of each ligand from a metal, and what the potential found likeliest of the rest. Retro-ene steps, those that break two bonds of a ring, and most within one alkyl group weren't searched.", "structures": "The lowest few forms of each low spin, and the saddles, were relaxed in PBE0-D3(BJ), which also gave the harmonic vibrations. That used x2c-TZVPPall on C and H, and the energies' basis on other atoms.", "energies": "Single points on those structures, each with a search for lower electronic states, in x2c-TZVPPall (quadruple zeta from K on) with added diffuse functions, and with no counterpoise correction. Open shells are unrestricted, and so is a singlet where that lowers it. Each species has the spin that is lowest in ωB97M-V, which is the main method, and a saddle has the molecule's. ωB97M(2) is a double hybrid, which can fail badly for a partly filled d shell.", "CCSD(T)": "On restricted Hartree–Fock orbitals, in x2c-TZVPPall, plus MP2's change on going to x2c-QZVPPall with added diffuse functions. Hf to Hg instead have cc-pwCVTZ-PP and cc-pwCVQZ-PP, with core potentials. The valence is correlated, with any shells just under it. It isn't extrapolated to a complete basis.", "plane_waves": "Four functionals that are used on metals' surfaces are shown for comparison, and enter no rate. They are PAW single points on the same structures and spins, with 10 Å or more between periodic images, and cutoffs centred on 510 or 570 eV. RPBE has no dispersion, and optB88-vdW is close kin to rev-vdW-DF2, so their agreement shows little.", "thermal_terms": "An ideal gas of rigid rotors with unscaled harmonic vibrations, in one conformer. The entropy of modes under about 100 cm⁻¹ is damped by Grimme's formula. All the methods share these terms, and the spin–orbit shift.", "charges_and_bond_orders": "Intrinsic charges come from the DFT code's own form of intrinsic atomic orbitals, and bond orders are Wiberg–Mayer indices in similar orbitals.", "rates": "A channel with a saddle has transition-state theory's rate, with no tunnelling. One without is a rough ceiling, as no path was calculated: the equilibrium constant, times the rate at which its products would rejoin at every collision of hard spheres 5 Å across. That ceiling and kT/h cap every channel. A barrier to rejoining, a change of spin or the need to line up can make the real rate lower by powers of ten. Each is then slowed to 100 Pa of N2 by Lindemann and Hinshelwood's formula, with strong collisions and harmonic states. They're forward rates alone, and an error of 10 kJ/mol changes one 8-fold at 300 °C. The shared entropies' error can be tenfold too, and isn't in the spread."}, "check_against_measurements": "A check on 9 measured activation energies (of β-hydride elimination from alkyls of B, Al and Ga, and of the decay of SiH4, Si2H6 and GeH4) missed its marks, as only 5 gave a saddle in PBE0. With ωB97M-V added for such saddles, 9 of the same cases give one, and ωB97M-V is off by a mean of 10 kJ/mol (6.3%), and most on Si2H6, whose saddle lies under its products. Its changes between like molecules are 83% off, and too few are clear for a verdict. On 36 measured main-group bond enthalpies (nearly all to H, halogens or alkyls, and none of them to Ga or In), ωB97M-V is off by a mean of 10 kJ/mol (3.1%), and passes the marks that were set beforehand. Against 5 measured rates of silanes' and aluminium alkyls' eliminations at high pressure, the rates were off by a mean factor of 18.1 in ωB97M-V, 19.8 in PBE0-D3(BJ) and 86.0 in r²SCAN-D4. As free-energy barriers, in ωB97M-V, 8 differences between them of over 0.2 eV (0.68 on average) were 29% off, and 100% had the right sign. So ωB97M-V missed our pass mark (tenfold, with differences under 50% off and 85% right in sign). No transition metal's rate was checked, nor the slowing at low pressure.", "searched": {"starts_of_the_molecule": 20, "channels_ranked_by_the_learned_potential": 4, "saddles_sought": 1, "saddles_that_it_found": 1}, "channels": [{"reaction": "AlHF2 → AlF + HF", "how": "F and H join and leave the same Al", "products_less_the_molecule": {"enthalpy_at_298_K_kJ_per_mol": {"ωB97M-V": 222.1, "PBE0-D3(BJ)": 226.3, "r²SCAN-D4": 252.5, "ωB97M(2)": 224.0, "CCSD(T)": 233.8}, "agreement": "They agree on its sign, and span 30 kJ/mol, or 14% of ωB97M-V's.", "the_same_in_plane_waves": {"rev-vdW-DF2": 222.2, "r²SCAN+rVV10": 257.0, "optB88-vdW": 229.7, "RPBE": 209.9}, "PBE0-D3(BJ)_entropy_at_298_K_and_1_bar_J_per_mol_K": 124}, "saddle": {"notes": "It's the lowest of 16 tries with the learned potential, refined in PBE0-D3(BJ). It was followed downhill to both sides in PBE0-D3(BJ).", "over_the_molecule": {"enthalpy_at_298_K_kJ_per_mol": {"ωB97M-V": 302.7, "PBE0-D3(BJ)": 295.2, "r²SCAN-D4": 297.5, "ωB97M(2)": 310.9, "CCSD(T)": 317.0}, "agreement": "They agree on its sign, and span 22 kJ/mol, or 7% of ωB97M-V's.", "the_same_in_plane_waves": {"rev-vdW-DF2": 272.0, "r²SCAN+rVV10": 299.3, "optB88-vdW": 280.5, "RPBE": 271.7}, "PBE0-D3(BJ)_entropy_at_298_K_and_1_bar_J_per_mol_K": 12}, "in_PBE0-D3(BJ)": {"imaginary_wavenumber_cm⁻¹": 1338, "breaking": [{"bond": "Al–F", "length_Å": 1.856, "PBE0_order": 0.52}, {"bond": "Al–H", "length_Å": 1.715, "PBE0_order": 0.66}], "forming": [{"bond": "F–H", "length_Å": 1.234, "PBE0_order": 0.28}], "atoms_Å": "Al 0.000 0.000 0.000; F 1.363 -0.093 -0.922; F -0.792 -1.653 0.287; H -1.353 -0.683 0.802"}}, "forward_rate_at_300_°C": {"log10_per_s_in_100_Pa_of_N2": {"ωB97M-V": -15.6, "PBE0-D3(BJ)": -15.0, "r²SCAN-D4": -15.2, "ωB97M(2)": -16.3, "CCSD(T)": -16.8}, "in_ωB97M-V": {"at_high_pressure": {"log10_per_s": -13.9, "Arrhenius_energy_kJ_per_mol": 307, "log10_of_the_prefactor_per_s": 14.0}, "log10_of_the_share_of_10_Pa_of_this_reactant_that_this_step_alone_would_split_at_equilibrium": -4.9}}}, {"reaction": "AlHF2 → AlF2 + H", "how": "a ligand leaves the metal", "products_less_the_molecule": {"enthalpy_at_298_K_kJ_per_mol": {"ωB97M-V": 365.7, "PBE0-D3(BJ)": 339.2, "r²SCAN-D4": 342.0, "ωB97M(2)": 355.3, "CCSD(T)": 360.9}, "agreement": "They agree on its sign, and span 27 kJ/mol, or 7% of ωB97M-V's.", "the_same_in_plane_waves": {"rev-vdW-DF2": 346.2, "r²SCAN+rVV10": 341.0, "optB88-vdW": 346.8, "RPBE": 327.5}, "PBE0-D3(BJ)_entropy_at_298_K_and_1_bar_J_per_mol_K": 115}, "ceiling_on_the_forward_rate_at_300_°C": {"log10_per_s_in_100_Pa_of_N2": {"ωB97M-V": -20.6, "PBE0-D3(BJ)": -18.3, "r²SCAN-D4": -18.6, "ωB97M(2)": -19.7, "CCSD(T)": -20.2}, "in_ωB97M-V": {"at_high_pressure": {"log10_per_s": -16.7, "Arrhenius_energy_kJ_per_mol": 366, "log10_of_the_prefactor_per_s": 16.7}, "log10_of_the_share_of_10_Pa_of_this_reactant_that_this_step_alone_would_split_at_equilibrium": -11.6}}}, {"reaction": "AlHF2 → AlHF + F", "how": "a ligand leaves the metal", "products_less_the_molecule": {"enthalpy_at_298_K_kJ_per_mol": {"ωB97M-V": 659.8, "PBE0-D3(BJ)": 631.4, "r²SCAN-D4": 643.7, "ωB97M(2)": 653.7, "CCSD(T)": 661.7}, "agreement": "They agree on its sign, and span 30 kJ/mol, or 5% of ωB97M-V's.", "the_same_in_plane_waves": {"rev-vdW-DF2": 659.7, "r²SCAN+rVV10": 649.4, "optB88-vdW": 657.0, "RPBE": 623.4}, "spin–orbit_shift_within_those_kJ_per_mol (only degenerate radicals' and atoms' first-order lowering)": -1.7, "PBE0-D3(BJ)_entropy_at_298_K_and_1_bar_J_per_mol_K": 140}, "ceiling_on_the_forward_rate_at_300_°C": {"log10_per_s_in_100_Pa_of_N2": {"ωB97M-V": -46.3, "PBE0-D3(BJ)": -43.8, "r²SCAN-D4": -44.9, "ωB97M(2)": -45.7, "CCSD(T)": -46.4}, "in_ωB97M-V": {"at_high_pressure": {"log10_per_s": -42.8, "Arrhenius_energy_kJ_per_mol": 659, "log10_of_the_prefactor_per_s": 17.3}, "log10_of_the_share_of_10_Pa_of_this_reactant_that_this_step_alone_would_split_at_equilibrium": -24.4}}}], "these_channels_together": {"conditions": "10 Pa of the vapour in 100 Pa of N2. In ωB97M-V at 300 °C the fastest is AlHF2 → AlF + HF, which has the rate of its saddle. It's for single molecules, with no oligomer counted.", "fastest_of_them_at_300_°C": "the same in every method", "log10_of_the_forward_rate_per_s": {"100 °C": {"ωB97M-V": -30.2, "PBE0-D3(BJ)": -29.2, "r²SCAN-D4": -29.5, "ωB97M(2)": -31.3, "CCSD(T)": -32.1}, "200 °C": {"ωB97M-V": -21.3, "PBE0-D3(BJ)": -20.5, "r²SCAN-D4": -20.8, "ωB97M(2)": -22.2, "CCSD(T)": -22.8}, "300 °C": {"ωB97M-V": -15.6, "PBE0-D3(BJ)": -15.0, "r²SCAN-D4": -15.2, "ωB97M(2)": -16.3, "CCSD(T)": -16.8}, "400 °C": {"ωB97M-V": -11.7, "PBE0-D3(BJ)": -11.1, "r²SCAN-D4": -11.3, "ωB97M(2)": -12.3, "CCSD(T)": -12.7}}, "spread_across_methods_in_powers_of_ten": {"100 °C": 2.9, "200 °C": 2.3, "300 °C": 1.8, "400 °C": 1.6}, "°C_at_which_the_forward_rate_reaches_0.01_per_s": {"ωB97M-V": "over 800", "PBE0-D3(BJ)": "over 800", "r²SCAN-D4": "over 800", "ωB97M(2)": "over 800", "CCSD(T)": "over 800"}, "°C_at_which_AlHF2 → AlF + HF_alone_would_split_1%_of_10_Pa_of_its_reactant_at_equilibrium": {"ωB97M-V": 525, "PBE0-D3(BJ)": 540, "r²SCAN-D4": 640, "ωB97M(2)": 535, "CCSD(T)": 570}}, "species": [{"species": "AlHF2", "spin_in_ωB97M-V": "singlet", "in_PBE0-D3(BJ)": {"ligands": [{"ligand": "F", "count": 2, "distances_Å": {"Al–F": [1.639]}, "summed_bond_order": 0.66, "intrinsic_charge_e": -0.61}, {"ligand": "H", "count": 1, "distances_Å": {"Al–H": [1.557]}, "summed_bond_order": 0.89, "intrinsic_charge_e": -0.25}], "centre's_charge_e": {"intrinsic": 1.47, "Bader": 2.44}, "dipole_moment_D": 1.41, "highest_filled_level_eV": -10.16, "orbital_gap_eV": 9.16, "zero_point_energy_kJ_per_mol": 30.7, "entropy_at_298_K_J_per_mol_K": 265, "atoms_Å": "Al 0.000 0.000 0.000; F 1.276 0.571 -0.856; F 0.091 -1.523 0.599; H -1.262 0.880 0.236"}}, {"species": "AlF2", "spin_in_ωB97M-V": "doublet", "in_PBE0-D3(BJ)": {"ligands": [{"ligand": "F", "count": 2, "distances_Å": {"Al–F": [1.647]}, "summed_bond_order": 0.69, "intrinsic_charge_e": -0.61}], "centre's_charge_e": {"intrinsic": 1.21, "Bader": 1.78}, "atoms_Å": "Al 0.000 0.000 0.000; F 1.220 0.639 -0.902; F 0.171 -1.494 0.672"}}, {"species": "H", "spin_in_ωB97M-V": "doublet"}, {"species": "AlHF", "spin_in_ωB97M-V": "doublet", "in_PBE0-D3(BJ)": {"ligands": [{"ligand": "F", "count": 1, "distances_Å": {"Al–F": [1.657]}, "summed_bond_order": 0.68, "intrinsic_charge_e": -0.61}, {"ligand": "H", "count": 1, "distances_Å": {"Al–H": [1.607]}, "summed_bond_order": 0.91, "intrinsic_charge_e": -0.22}], "centre's_charge_e": {"intrinsic": 0.83, "Bader": 1.57}, "atoms_Å": "Al 0.000 0.000 0.000; F 1.234 0.601 -0.929; H -1.225 1.007 0.257"}}, {"species": "F", "spin_in_ωB97M-V": "doublet"}, {"species": "AlF", "spin_in_ωB97M-V": "singlet", "in_PBE0-D3(BJ)": {"ligands": [{"ligand": "F", "count": 1, "distances_Å": {"Al–F": [1.666]}, "summed_bond_order": 0.71, "intrinsic_charge_e": -0.62}], "centre's_charge_e": {"intrinsic": 0.62, "Bader": 0.92}, "atoms_Å": "Al 0.000 0.000 0.000; F 0.806 0.757 1.246"}}, {"species": "HF", "spin_in_ωB97M-V": "singlet", "in_PBE0-D3(BJ)": {"bond_lengths_Å": {"F–H": [0.92]}, "atoms_Å": "F 0.000 0.000 0.000; H -0.915 -0.015 -0.076"}}], "relaxed_again_in_plane_waves": {"method": "From the same search, relaxed in rev-vdW-DF2 with the spin held, and with vibrations by finite differences. Its entropy is harmonic, at 1 bar, with softer modes raised to 50 cm⁻¹.", "species": [{"species": "AlHF2", "in_rev-vdW-DF2": {"spin": "singlet", "entropy_at_298_K_J_per_mol_K": 266, "wavenumbers_cm⁻¹_(imaginary_as_negative)": "253 468 632 752 896 1986"}}]}, "run_times": ["search over shapes, conformers and spins, with the learned potential OrbMol-v2, 5 runs (2 to 4 atoms): 9 to 14 s each on 4 vCPUs (AMD EPYC, Intel Xeon).", "rev-vdW-DF2 relaxations and vibrations in plane waves, in the DFT code (4 atoms): 265 s on 8 vCPUs (AMD EPYC).", "single points in four functionals in plane waves, in the DFT code, 9 runs (1 to 4 atoms): 43 to 95 s each on 8 vCPUs (AMD EPYC).", "PBE0-D3(BJ) relaxations and vibrations, in the DFT code, 7 runs (1 to 4 atoms): 3 to 40 s each on 4 vCPUs (AMD EPYC).", "single points in four functionals, with PBE0's charges and bond orders, in the DFT code, 8 runs (1 to 4 atoms): 4 to 20 s each on 4 vCPUs (AMD EPYC).", "survey of the ways to fall apart, with the learned potential OrbMol-v2 (4 atoms): 21 s on 4 vCPUs (Intel Xeon).", "CCSD(T) in a triple-zeta basis, and MP2 in a quadruple-zeta one, in the DFT code, 8 runs (1 to 4 atoms): 2 to 9 s each on 4 vCPUs (AMD EPYC).", "search for a saddle point, with the learned potential OrbMol-v2 (4 atoms): 32 s on 4 vCPUs (AMD EPYC).", "PBE0-D3(BJ) saddle search and vibrations, in the DFT code (4 atoms): 42 s on 4 vCPUs (AMD EPYC)."]}